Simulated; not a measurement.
{"formula": "Sr2NiRuO6", "space_group": "I4/m", "property": "relaxed structure and formation energy", "method": {"name": "r²SCAN+U (U = 2.4 eV on Ni)", "program": "dft", "known_error": "On oxides and halides with a U in our tests, it missed measured formation enthalpies by 0.03 eV per atom and volumes by 1% on average. Its competing phases and elements may have used any of our builds. Put on one zero, their energies agreed within 0.13 meV per atom in nine of ten, but about one magnetic run in fifty ended in another state."}, "notes": ["A learned potential took the relaxation's first steps, and DFT finished it. No distortion of lower symmetry was looked for, except any that an order of spins or orbitals brings, so the crystal may be unstable against one.", "The hull is built from a list of measured and predicted phases of these elements, in the same method. Most of those were relaxed by a learned potential and then loosely by DFT, which in a few left the potential's cell as it was.", "The energies of the metals with a U, and of O₂, F₂ and Cl₂, each have a shift that is fitted to measured formation enthalpies.", "The states at the Fermi level are averaged over about 0.1 eV.", "A label such as O1 counts that element's sites, in the structure's order.", "The formation energy is relative to fcc Sr (ferromagnetic in r²SCAN, unlike the real metal; the moments lower that metal by about 8 meV per Sr atom), Ni's fitted energy, hcp Ru and O₂'s fitted energy.", "The calculation leaves out spin–orbit coupling, which is strong on Ru, and can change or remove the moments, and with them the order and any gap.", "r²SCAN+U can choose the wrong magnetic order, or give one to a crystal that really has none."], "caution": "Some of these results are doubtful; see the notes after them.", "values": {"formation_energy_eV_per_atom": -2.083, "energy_above_hull_meV_per_atom": 8, "band_gap_eV": 0.0, "states_at_fermi_level_per_eV_per_atom": 0.48, "unenhanced_sommerfeld_coefficient_mJ_per_K2_per_mol_of_atoms": 1.14, "density_g_per_cm3": 5.96, "volume_Å3_per_atom": 12.01, "magnetic_order": "ferromagnetic", "kind_of_order_is_decided_in_this_method": true, "net_moment_μB_per_formula_unit": 4.0, "dimensions_of_bonding": 3, "is_polar": false, "nearest_neighbours_Å": {"Ru–O": 1.91, "Ni–O": 2.02, "Sr–O": 2.6}, "neighbours": {"Sr": "12 O (4 at 2.60, 4 at 2.75 and 4 at 2.97 Å) [SrO₁₂ cuboctahedron]", "Ni": "6 O (4 at 2.02 and 2 at 2.04 Å) [NiO₆ octahedron]", "Ru": "6 O (4 at 1.91 and 2 at 1.92 Å) [RuO₆ octahedron]", "O1": "1 Ru at 1.92 Å, 1 Ni at 2.04 Å (Ru–O–Ni 180°) and 4 Sr at 2.75 Å", "O2": "1 Ru at 1.91 Å, 1 Ni at 2.02 Å (Ru–O–Ni 164°) and 4 Sr (2 at 2.60 and 2 at 2.97 Å)"}, "shortest_distances_of_other_pairs_Å": {"Sr–Ni": 3.39, "Sr–Ru": 3.39, "Sr–Sr": 3.89, "Ni–Ru": 3.89}, "lowest_mixture_of_other_formulas": [{"formula": "Sr3NiRu2O9", "space_group": "P-3m1", "share_of_atoms": 0.75, "formation_energy_eV_per_atom": -2.165, "structure_is_from": "Alexandria"}, {"formula": "SrNiO3", "space_group": "Pnma", "share_of_atoms": 0.25, "formation_energy_eV_per_atom": -1.87, "structure_is_from": "our own calculations"}], "energy_above_that_mixture_meV_per_atom": 8}, "structure": {"cell": {"a": 5.502, "c": 7.936}, "sites": [["Sr", "4d", 0, 0.5, 0.25], ["Ni", "2a", 0, 0, 0], ["Ru", "2b", 0, 0, 0.5], ["O", "4e", 0, 0, 0.2575], ["O", "8h", 0.2231, 0.2917, 0]], "relaxed_in": "r²SCAN+U (U = 2.4 eV on Ni)", "before_relaxation": {"source": "a calculated one from the Alexandria database", "space_group": "I4/m", "cell": {"a": 5.566, "c": 8.039}, "sites": [["Sr", "4d", 0, 0.5, 0.25], ["Ni", "2a", 0, 0, 0], ["Ru", "2b", 0, 0, 0.5], ["O", "4e", 0, 0, 0.2573], ["O", "8h", 0.2174, 0.297, 0]]}}, "notes_on_the_results": {"notes": ["Through its 12 O, Sr shares faces with 6 Sr, 4 Ni and 4 Ru, and corners with 12 Sr. Through its 6 O, Ni shares faces with 8 Sr, and corners with 6 Ru. Through its 6 O, Ru shares faces with 8 Sr, and corners with 6 Ni.", "Another structure of this formula, one from the Materials Project in space group Fm-3m, lies 4 meV per atom above the crystal, which counts as a tie, and has nearly the same volume.", "The Ru ions lie on a symmetry axis and, by a rough count from the net moment, may have their d level partly filled. Uniform strains that split it led to no clearly lower state, but no run started from a Jahn–Teller distortion that alternates from ion to ion. So r²SCAN+U could have missed a gap that needs such a distortion, or an order of the orbitals or charges.", "Occupations of the d shells' natural orbitals, out of 1 for each spin, with U = 2.4 eV on Ni: Ni, majority 1.00 × 3, 0.98 × 2 and minority 0.98 × 3, 0.15, 0.14.", "The electrons with a U may settle in several states, and this is the lowest that a search found in this cell.", "The crystal comes out as a metal with its U, which suits insulators: a U favours moments, and an order of charges or orbitals that would open a gap can be missed."]}, "run_times": {"relaxation_and_ground_state": ["The learned potential PET-OMat, first guess at the structure, which DFT may not use (10 atoms): 10 s on 4 vCPUs (AMD EPYC).", "r²SCAN+U single point, 16 runs: from 7 s (10 atoms, 4×4×4 k-mesh, spin-polarised, light settings) to 17 s (20 atoms, 72 k-points, spin-polarised, light settings) on 4 vCPUs (AMD EPYC), summing to 3.2 min.", "r²SCAN+U single point, 8 runs (spin-polarised): from 4 s (20 atoms, 72 k-points, light settings) to 1.9 min (20 atoms, 405 k-points) on 16 vCPUs (AMD EPYC), summing to 5.1 min.", "r²SCAN+U search for the lowest filling of the orbitals, 2 runs (10 atoms, 3×3×3 k-mesh, spin-polarised, light settings): 8 to 14 s each on 4 vCPUs (AMD EPYC).", "r²SCAN+U relaxation, 3 runs (spin-polarised): from 16 s (10 atoms, 300 k-points, 6 steps) to 77 s (20 atoms, 168 k-points, 7 steps) on 16 vCPUs (AMD EPYC), summing to 2.6 min.", "r²SCAN+U single point with band energies, 2 runs (10 atoms, 1,024 k-points, spin-polarised): 14 s (bands at 6 k-points) and 27 s (bands at 242 k-points) on 16 vCPUs (AMD EPYC).", "Together these used 2.5 vCPU-hours."]}}